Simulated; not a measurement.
{"film": "amorphous SnO₂", "defect": "one added H", "series": "Added H atoms in amorphous SnO₂, from site to site", "method": "Plane-wave PAW DFT in our DFT code, at the one k-point (¼, ¼, ¼) and at the film's own fixed lattice. r²SCAN found the structures, with the middle of a smooth cutoff at 330 eV in the searches and then at 540 eV. HSE06, DD-PBE0 and HISS are single points at those structures, at 510 eV. DD-PBE0 has 1/ε∞ = 0.259 of exact exchange, by the film's calculated ε∞, and HISS is a double range-separated hybrid. An even number of electrons was relaxed without spin, and then tested for a lower magnetic state in r²SCAN, but in the hybrids only at saddles with a narrow gap. \"HSE06, relaxed\" is no single point, but has each structure converged again in HSE06. At each charge DFT relaxed starting structures about the site, and for a full shell that stayed there a learned potential proposed more. The lowest form at the site was taken, which needn't be the lowest in the cell. Where hops were searched, it then settled, step by step, into any lower minimum that it reaches with its electrons kept, either over less than 0.2 eV or, if that minimum is no hop away, by a way no higher than its lowest hop. Values are for the settled form unless they say otherwise. H was searched throughout one sphere, of radius 3.5 Å about an O, so its forms lie at different places. At +1 it's a hydroxyl. At −1 it was searched as H⁻ on metal, and separately as a hydroxyl beside two electrons that metals trap within 4.2 Å of the H, and a level takes the lower of those in each method unless it says otherwise. That second search mostly began by drawing two metals together as the O between them made way, or by making room for a lone pair on any Sn, Sb or Ge. It had no learned potential, hops or settling, so how fast its form arises is unknown, and charge 0 wasn't started from it. A hop moves an O or H by over 1.5 Å to another site, or changes what an H is bonded to. It keeps any trapped electrons at every minimum and saddle on its way, and in r²SCAN has a barrier back of at least 0.15 eV. Its barrier is r²SCAN's highest saddle over the start, with no zero-point energy or correction for images. Where it has several, those within 0.1 eV of that one were tested too, and some lower ones, as where its prefactor is large. Its rate adds the waiting time over any of them that lengthens the wait by a quarter or more in some method. An untested one may still be the slowest. A rate is along that one way, and counts no time in any minimum but the start. A hop's end may fall further. A single hop may be undone, so these aren't the activation energies of diffusion. Climbing-image nudged elastic bands (NEBs) ran towards the likeliest neighbouring minima. A saddle was sought at each hump, and any that converged was relaxed down both sides, until saddles, or NEBs with no hump, joined the two ends, or a few rounds had run. The lowest hops found are given, with each sort of end in turn. Rates are from harmonic transition-state theory with quantum modes and no thermal expansion, times Skodje and Truhlar's tunnelling factor for a parabolic barrier. A prefactor is one saddle's rate divided by exp(−barrier/kT), so it includes the zero-point energy, which the barrier leaves out. Every method's rate has r²SCAN's prefactor, in which any other mode within 15 cm⁻¹ of zero counts as 15. The modes are the whole cell's, at the lower cutoff. Structures and charges are r²SCAN's. A metal counts as bonded to O and to H within 2.6 and 2.35 Å for Sn. A bond to O is broken or made if it passes that by 0.15 Å on both sides. Coordinates are in Å from the O, the vacant site, the H or the middle of two H.", "film's_making": "The film is modelled by 6 cubic and periodic cells of 156 atoms, with no surface and no hydrogen of their own. They're fully oxidised (Sn at +4), so no cation dopes them, and they have no carriers. A learned potential cooled each from a melt, at 30 K/ps from 1,900 to 700 K, at no pressure. r²SCAN relaxed the cells to zero pressure, though a cube keeps a shear stress, mostly of 1 to 2 GPa, and aged them: it put a vacancy (neutral, and +2) or a proton at each O, or a hydride beside each metal atom, relaxed, undid that and relaxed again, and kept forms that were over 0.04 eV lower with no O–O or metal–metal bond. A wider search can still find lower ones. A sputtered or ALD film isn't made so, and its structure may differ.", "known_errors": "A random sample of defects was repeated, across some tens of amorphous oxides of In or Sn with various other cations. At the same structures, 55 r²SCAN barriers differed in VASP by 0.04 eV (root mean square; 5% of their mean). Against the RPA at the same structures, 227 barriers differed by 14% of their mean in r²SCAN, 8% in HSE06, 7% in DD-PBE0 and 18% in HISS (root mean squares). On average r²SCAN's were 7% lower, and HISS's 7% higher. The following tests are of the same methods in amorphous In–Ga–Zn oxides, and not in this film. At 34 sites r²SCAN's search was repeated with twice the effort and another seed. Of their 50 lowest barriers, 37 stayed within 0.05 eV. The rest moved by a median of 24%, and three several-fold, mostly as the defect began in another form. At the full cutoff and with opposite finite differences, 12 hops' r²SCAN prefactors moved by 0.08 of a decade (root mean square; 20%), but the harmonic approximation itself wasn't tested. Converged again in cells eight times as large, in r²SCAN at the lower cutoff, 61 barriers moved by 0.10 eV (root mean square; 12% of their mean), and most where the defect rearranges the film widely. Nine more had saddles whose filled level lay over r²SCAN's conduction edge or within 0.3 eV of it, and at least four of those ionised. Even with their electrons kept at the defect, the nine fell by 25% on average (17% in HSE06 at those structures), and two by over 75%. ", "lab_check": "Nothing that this method gives for defects in this film has been checked against measurements. Against six measured amorphous oxides with Sn or Mg, HSE06's gaps were on average 31% too narrow, and HISS's and DD-PBE0's 12 and 15% off (root mean squares). What follows is of the same method in oxides of In, Ga and Zn alone. We found no measurement of single hops in a film, or of H⁻'s, so only H⁺'s long-range diffusion was tested. For H⁺ in crystalline In₂O₃, HSE06's diffusivity at 450 °C was 6 times the measured one, within our bar of 30 times, but its activation energy was 44% (0.21 eV) too high, which misses our bar of 25%. In amorphous InGaZnO₄, HSE06's diffusivity (a geometric mean of eight cells) was off from four measured ones by a factor of 12 (from the logarithms' root mean square), within the bar of 30, being about 12 times too low at 100 °C and 19 times too high at 400. Its activation energy was 54% (0.44 eV) over the slope through those four, which misses the bar of 25%, and the other methods' were 46 to 68% over. The search was widened after the first comparison, in which HSE06 had a factor of 14 and 61%. The four are from one study, by way of a later paper's figure, of films rich in H whose ratio we took to be 1:1:1, and don't lie on one line: deuterium's slope up to 200 °C is 0.89 eV, and H's from 300 °C is 1.29. In crystalline ZnO, where we set no bar as measured slopes disagree, HSE06's diffusivity at 300 °C was about 85 times two measured ones, which traps may lower. Models of films' anneals and transistors' drift that were built on like calculations have missed their tests against measurements.", "cell": {"atoms": "Sn52 O104", "side_Å": 12.71, "film's_density_g/cm³": 6.41}, "site": "cell 3, site 96, an O that was chosen at random, apart from its cell's others", "charges": [{"charge": "+1", "start": {"hydrogen_is": "a hydroxyl", "hydrogen": [{"nearest_O_Å": 1.04, "next_O_Å": 1.49, "between_those_O_Å": 2.52, "nearest_O's_metals": "Sn at 2.00 Å (5 O), Sn at 2.06 Å (5 O)", "Bader_charge_e": 0.65}]}, "search": "31 relaxations at neighbouring places, 36 NEBs and 40 saddles", "hops": [{"hop": "the proton moves to another O", "saddles_on_the_way": 4, "at_the_highest": "H turns on its O", "H_moves_Å": [2.8], "film's_change": {"furthest_move": "Sn by 1.21 Å", "move_over_0.5_Å": "1 Sn and 1 O", "bonds_broken": "3 Sn–O", "bonds_made": "2 Sn–O"}, "saddle": {"its_unstable_mode_moves_most": "H", "hydrogen": [{"nearest_O_Å": 0.974, "next_O_Å": 2.02, "between_those_O_Å": 2.8, "nearest_O's_metals": "Sn at 2.00 Å (5 O), Sn at 2.07 Å (5 O)", "Bader_charge_e": 0.62}], "atoms_within_3.5_Å_of_the_moving_H_xyz": "H 0.00 0.00 0.00; O 0.70 0.16 -0.66; O -1.99 0.29 0.12; O 0.32 -0.79 1.96; Sn 1.48 1.92 -0.11; Sn 0.80 -1.52 -1.85; O -0.34 2.61 0.26; Sn -1.63 -0.79 1.97; O 0.88 -2.61 -0.18; O -1.19 -1.70 -1.94; O 2.29 1.51 1.65; Sn -2.87 -0.65 -1.47; Sn -2.35 2.40 0.11; Sn 1.75 -2.20 1.91", "imaginary_wavenumber_cm⁻¹": 551}, "end": {"hydrogen_is": "a hydroxyl", "hydrogen": [{"nearest_O_Å": 0.984, "next_O_Å": 1.92, "between_those_O_Å": 2.88, "nearest_O's_metals": "Sn at 2.06 Å (5 O), Sn at 2.11 Å (6 O)", "Bader_charge_e": 0.63}]}, "end_over_the_start_eV": {"r²SCAN": 0.19, "HSE06": 0.29, "DD-PBE0": 0.28, "HISS": 0.34, "HSE06, relaxed": 0.29}, "barrier_eV": {"r²SCAN": 0.38, "HSE06": 0.45, "DD-PBE0": 0.45, "HISS": 0.51, "HSE06, relaxed": 0.46}, "barrier's_range_across_methods": {"eV": 0.13, "percent_of_their_mean": 28}, "zero-point_change_eV": -0.02, "other_saddles_that_slow_it": [{"over_r²SCAN's_highest_eV": {"r²SCAN": -0.02, "HSE06": -0.03, "DD-PBE0": -0.02, "HISS": 0.01}, "imaginary_wavenumber_cm⁻¹": 81, "zero-point_change_eV": -0.01, "prefactor_THz": {"100 °C": 4.4, "250 °C": 4.8, "400 °C": 5.1}}, {"over_r²SCAN's_highest_eV": {"r²SCAN": -0.11, "HSE06": -0.09, "DD-PBE0": -0.09, "HISS": -0.07}, "imaginary_wavenumber_cm⁻¹": 51, "zero-point_change_eV": -0.01, "prefactor_THz": {"100 °C": 6.9, "250 °C": 7.8, "400 °C": 8.6}}], "rates": {"100 °C": {"prefactor_THz": 16.0, "log10_of_the_rate_per_second": {"r²SCAN": 7.6, "HSE06": 6.7, "DD-PBE0": 6.6, "HISS": 5.6, "HSE06, relaxed": 6.6}, "range_in_decades": 2.0, "H's_rate_over_D's": 0.9}, "250 °C": {"prefactor_THz": 18.0, "log10_of_the_rate_per_second": {"r²SCAN": 9.0, "HSE06": 8.4, "DD-PBE0": 8.3, "HISS": 7.6, "HSE06, relaxed": 8.3}, "range_in_decades": 1.4, "H's_rate_over_D's": 0.9}, "400 °C": {"prefactor_THz": 21.0, "log10_of_the_rate_per_second": {"r²SCAN": 9.8, "HSE06": 9.3, "DD-PBE0": 9.3, "HISS": 8.7, "HSE06, relaxed": 9.3}, "range_in_decades": 1.1, "H's_rate_over_D's": 0.9}}, "notes": ["Its rates, and H's over D's (in r²SCAN), count the other saddles given too, while the barrier and the prefactor beside them are those of r²SCAN's highest alone. A height over it is from single points at both saddles, as the search left them, with spin tested only at a narrow gap. Relaxed HSE06 takes HSE06's."]}, {"hop": "the proton moves to another O", "saddles_on_the_way": 2, "at_the_highest": "H turns on its O", "H_moves_Å": [2.31], "film's_change": {"furthest_move": "Sn by 1.14 Å", "move_over_0.5_Å": "1 Sn and 2 O", "bonds_broken": "3 Sn–O", "bonds_made": "2 Sn–O"}, "saddle": {"its_unstable_mode_moves_most": "H", "hydrogen": [{"nearest_O_Å": 0.971, "next_O_Å": 2.15, "between_those_O_Å": 2.77, "nearest_O's_metals": "Sn at 2.01 Å (5 O), Sn at 2.09 Å (5 O)", "Bader_charge_e": 0.62}], "atoms_within_3.5_Å_of_the_moving_H_xyz": "H 0.00 0.00 0.00; O 0.87 -0.32 0.29; O -1.74 -0.34 1.21; O -0.26 0.74 -2.18; Sn 1.74 1.26 1.18; O -0.08 1.97 1.47; Sn 1.06 -2.17 -0.67; O -0.93 -2.31 -0.87; Sn -2.69 -1.36 -0.32; Sn -2.09 1.74 1.32; O -2.43 1.72 -0.72; O 1.93 -1.24 -2.14", "imaginary_wavenumber_cm⁻¹": 512}, "end": {"hydrogen_is": "a hydroxyl", "hydrogen": [{"nearest_O_Å": 1.007, "next_O_Å": 1.65, "between_those_O_Å": 2.63, "nearest_O's_metals": "Sn at 2.07 Å (5 O), Sn at 2.12 Å (6 O)", "Bader_charge_e": 0.63}]}, "end_over_the_start_eV": {"r²SCAN": 0.07, "HSE06": 0.14, "DD-PBE0": 0.14, "HISS": 0.19, "HSE06, relaxed": 0.14}, "barrier_eV": {"r²SCAN": 0.44, "HSE06": 0.53, "DD-PBE0": 0.53, "HISS": 0.59, "HSE06, relaxed": 0.54}, "barrier's_range_across_methods": {"eV": 0.15, "percent_of_their_mean": 29}, "zero-point_change_eV": -0.02, "other_saddles_that_slow_it": [{"over_r²SCAN's_highest_eV": {"r²SCAN": -0.08, "HSE06": -0.1, "DD-PBE0": -0.1, "HISS": -0.08}, "imaginary_wavenumber_cm⁻¹": 81, "zero-point_change_eV": -0.01, "prefactor_THz": {"100 °C": 4.4, "250 °C": 4.8, "400 °C": 5.1}}], "rates": {"100 °C": {"prefactor_THz": 45.0, "log10_of_the_rate_per_second": {"r²SCAN": 7.5, "HSE06": 6.3, "DD-PBE0": 6.3, "HISS": 5.4, "HSE06, relaxed": 6.2}, "range_in_decades": 2.1, "H's_rate_over_D's": 0.9}, "250 °C": {"prefactor_THz": 53.0, "log10_of_the_rate_per_second": {"r²SCAN": 9.0, "HSE06": 8.3, "DD-PBE0": 8.3, "HISS": 7.5, "HSE06, relaxed": 8.2}, "range_in_decades": 1.5, "H's_rate_over_D's": 0.9}, "400 °C": {"prefactor_THz": 61.0, "log10_of_the_rate_per_second": {"r²SCAN": 9.9, "HSE06": 9.3, "DD-PBE0": 9.3, "HISS": 8.7, "HSE06, relaxed": 9.3}, "range_in_decades": 1.2, "H's_rate_over_D's": 1.0}}, "notes": ["Its rates, and H's over D's (in r²SCAN), count the other saddle given too, while the barrier and the prefactor beside them are those of r²SCAN's highest alone. A height over it is from single points at both saddles, as the search left them, with spin tested only at a narrow gap. Relaxed HSE06 takes HSE06's."]}, {"hop": "the proton moves to another O", "saddles_on_the_way": 2, "at_the_highest": "H turns on its O", "H_moves_Å": [2.61], "film's_change": {"furthest_move": "O by 0.39 Å"}, "saddle": {"its_unstable_mode_moves_most": "H", "hydrogen": [{"nearest_O_Å": 0.966, "next_O_Å": 2.29, "between_those_O_Å": 3.04, "nearest_O's_metals": "Sn at 2.05 Å (5 O), Sn at 2.09 Å (6 O)", "Bader_charge_e": 0.6}], "atoms_within_3.5_Å_of_the_moving_H_xyz": "H 0.00 0.00 0.00; O -0.10 0.50 -0.82; O -1.41 -0.60 1.69; Sn -0.96 -0.68 -2.27; Sn -0.28 2.56 -0.54; O -0.02 -2.58 0.76; Sn 0.45 -1.37 2.31; O -0.34 2.41 1.44; O 2.75 0.19 -1.10; O -1.85 -2.07 -1.12; O 2.27 -0.94 1.78; O 0.82 -1.58 -2.67; O -2.60 0.41 -1.86; O 1.71 2.75 -0.39; O 0.32 0.39 3.29; Sn -2.21 -2.42 0.87; Sn -1.54 1.26 2.75", "imaginary_wavenumber_cm⁻¹": 494}, "end": {"hydrogen_is": "a hydroxyl", "hydrogen": [{"nearest_O_Å": 1.002, "next_O_Å": 1.69, "between_those_O_Å": 2.68, "nearest_O's_metals": "Sn at 2.06 Å (5 O), Sn at 2.09 Å (6 O)", "Bader_charge_e": 0.62}]}, "end_over_the_start_eV": {"r²SCAN": 0.52, "HSE06": 0.54, "DD-PBE0": 0.54, "HISS": 0.55, "HSE06, relaxed": 0.53}, "barrier_eV": {"r²SCAN": 0.69, "HSE06": 0.71, "DD-PBE0": 0.71, "HISS": 0.68, "HSE06, relaxed": 0.71}, "barrier's_range_across_methods": {"eV": 0.02, "percent_of_their_mean": 3}, "zero-point_change_eV": 0.0, "rates": {"100 °C": {"prefactor_THz": 19.0, "log10_of_the_rate_per_second": {"r²SCAN": 3.9, "HSE06": 3.7, "DD-PBE0": 3.7, "HISS": 4.0, "HSE06, relaxed": 3.7}, "range_in_decades": 0.3, "H's_rate_over_D's": 1.1}, "250 °C": {"prefactor_THz": 25.0, "log10_of_the_rate_per_second": {"r²SCAN": 6.7, "HSE06": 6.6, "DD-PBE0": 6.6, "HISS": 6.8, "HSE06, relaxed": 6.6}, "range_in_decades": 0.2, "H's_rate_over_D's": 1.1}, "400 °C": {"prefactor_THz": 31.0, "log10_of_the_rate_per_second": {"r²SCAN": 8.3, "HSE06": 8.2, "DD-PBE0": 8.2, "HISS": 8.4, "HSE06, relaxed": 8.2}, "range_in_decades": 0.2, "H's_rate_over_D's": 1.1}}}], "notes": ["It also shifts to and from a neighbouring place, over less than 0.2 eV and with too low a barrier back to count as a hop."]}, {"charge": "−1", "start": {"hydrogen_is": "H on metal", "hydrogen": [{"nearest_O_Å": 2.396, "its_metals": "Sn at 1.72 Å (5 O)", "Bader_charge_e": -0.34}]}, "search": "22 relaxations at neighbouring places, 10 NEBs and 12 saddles", "ionising": "It can give electrons to the conduction band, as it becomes a hydroxyl. In r²SCAN the lowest such way found has its top 0.89 eV over the start. That is only an upper bound, and has no rate, since the band lies well over its true edge at this k-point. That way is lower than any hop that was found at this charge, so in r²SCAN it would probably ionise first.", "hops": [{"hop": "H moves among the metals", "saddles_on_the_way": 1, "H_moves_Å": [3.15], "film's_change": {"furthest_move": "O by 0.97 Å", "move_over_0.5_Å": "1 O"}, "saddle": {"its_unstable_mode_moves_most": "H", "hydrogen": [{"nearest_O_Å": 2.327, "its_metals": "Sn at 2.04 Å (6 O), Sn at 2.17 Å (5 O)", "Bader_charge_e": -0.46}], "atoms_within_3.5_Å_of_the_moving_H_xyz": "H 0.00 0.00 0.00; Sn 1.40 1.24 0.81; Sn 0.33 -1.51 1.52; O 0.17 0.31 2.30; O 2.10 -0.93 0.80; O 1.53 1.65 -1.19; O 0.03 -2.79 -0.06; O -2.60 1.06 -0.28; O 0.45 -0.80 -2.71; O -0.11 2.63 1.28; Sn -1.63 1.43 2.07; O -2.81 -0.26 1.88; Sn 2.12 0.45 -2.71", "imaginary_wavenumber_cm⁻¹": 214}, "end": {"hydrogen_is": "H on metal", "hydrogen": [{"nearest_O_Å": 2.444, "its_metals": "Sn at 1.76 Å (5 O)", "Bader_charge_e": -0.39}]}, "end_over_the_start_eV": {"r²SCAN": 1.4, "HSE06": 1.41, "DD-PBE0": 1.41, "HISS": 1.46}, "barrier_eV": {"r²SCAN": 1.88, "HSE06": 1.9, "DD-PBE0": 1.91, "HISS": 2.01, "HSE06, relaxed": 1.86}, "barrier's_range_across_methods": {"eV": 0.15, "percent_of_their_mean": 8}, "zero-point_change_eV": -0.06, "rates": {"100 °C": {"prefactor_THz": 52.0, "log10_of_the_rate_per_second": {"HSE06": -12.0, "DD-PBE0": -12.1, "HISS": -13.4, "HSE06, relaxed": -11.5}, "range_in_decades": 2.0, "H's_rate_over_D's": 1.6}, "250 °C": {"prefactor_THz": 37.0, "log10_of_the_rate_per_second": {"HSE06": -4.7, "DD-PBE0": -4.8, "HISS": -5.8, "HSE06, relaxed": -4.4}, "range_in_decades": 1.4, "H's_rate_over_D's": 1.4}, "400 °C": {"prefactor_THz": 31.0, "log10_of_the_rate_per_second": {"HSE06": -0.7, "DD-PBE0": -0.8, "HISS": -1.6, "HSE06, relaxed": -0.5}, "range_in_decades": 1.1, "H's_rate_over_D's": 1.3}}, "notes": ["At the saddle, in r²SCAN, the highest filled level lies over the conduction edge or within 0.3 eV of it, so in a larger cell the band may take its electrons.", "At the end, relaxing in HSE06 led to another structure, with a move of 0.6 Å, so that has no value."]}]}], "note_on_the_runs": "A run of rough relaxations has up to four, with the time of all and the steps of the longest.", "run_times": ["rough r²SCAN relaxations of a search, in our DFT code, 15 runs (157 atoms): 140 to 1,089 s each on 4 vCPUs (AMD EPYC, Intel Xeon).", "rough r²SCAN bands, with their saddles and descents, in our DFT code, 46 runs (157 atoms): 262 to 3,064 s each on 4 vCPUs (AMD EPYC, AMD EPYC 9755, Intel Xeon).", "r²SCAN saddle search and single point, in our DFT code, 6 runs (157 atoms): 194 to 619 s each on 8 vCPUs (AMD EPYC, AMD EPYC 9755, Intel Xeon).", "single points in HSE06, DD-PBE0, HISS, with the search for lower states, in our DFT code, 8 runs (157 atoms): 35 to 108 s each on one H100.", "HSE06 saddle search and single point, in our DFT code, 4 runs (157 atoms): 27 to 48 s each on one H100.", "r²SCAN relaxation and single point, in our DFT code, 4 runs (157 atoms): 155 to 326 s each on 8 vCPUs (AMD EPYC, Intel Xeon).", "HSE06 relaxation and single point, in our DFT code, 4 runs (157 atoms): 21 to 34 s each on one H100.", "the whole cell's rough r²SCAN force constants, by finite differences, in our DFT code, 8 runs (157 atoms): 136 to 182 s each on one H100.", "single points in r²SCAN, HSE06, DD-PBE0, HISS, with the search for lower states, in our DFT code, 4 runs (157 atoms): 44 to 55 s each on one H100."]}